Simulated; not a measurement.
{"formula": "Li2GeF6", "space_group": "P321", "property": "electronic permittivity and Born charges", "method": {"name": "HSE06 perturbation theory, with the ions held, on the structure from r²SCAN", "program": "dft", "known_error": "In our tests of HSE06 on 19 crystals without moments, the electronic permittivity was typically 2% from the measured one, and at worst 35% too low."}, "notes": ["The indices and the reflectance, at normal incidence, hold well below the gap and above the vibrations, and the polarisability is by Clausius and Mossotti's relation. A single permittivity is a mean over directions, and the single index and the reflectance follow from the mean electronic permittivity. The principal indices are listed lowest first, and the birefringence is their spread.", "Tensors have x along a and y in the plane of a and b, and a Born tensor is that of the atom at its site's listed position, with a row for each direction of the field. An element's sites are numbered in the structure's order.", "The structure's stability wasn't tested in HSE06.", "The remaining notes are on the crystal's structure and ground state.", "The gap of a halide in r²SCAN is typically 25 to 35% too narrow, by our tests."], "structure": {"cell": {"a": 8.371, "c": 4.566}, "sites": [["Li", "3e", 0.3664, 0, 0], ["Li", "3f", 0.7012, 0, 0.5], ["Ge", "1a", 0, 0, 0], ["Ge", "2d", "1/3", "2/3", 0.4908], ["F", "6g", 0.0968, 0.2053, 0.2216], ["F", "6g", 0.1288, 0.5788, 0.2676], ["F", "6g", 0.2235, 0.4611, 0.7132]], "relaxed_in": "r²SCAN", "starting_structure": "a measured one from the Crystallography Open Database"}, "values": {"electronic_permittivity": 2.0, "refractive_index": 1.41, "principal_refractive_indices": [1.406, 1.419, 1.419], "birefringence": 0.013, "reflectance_below_the_gap": 0.03, "electronic_polarisability_Å3_per_formula_unit": 5.52, "electronic_permittivity_tensor": [[2.01, 0, 0], [0, 2.01, 0], [0, 0, 1.98]], "born_charges_e": [{"site": "Li1", "mean": 1.14, "tensor": [[1.12, 0, 0], [0, 1.15, -0.01], [0, 0.06, 1.16]]}, {"site": "Li2", "mean": 1.1, "tensor": [[1.15, 0, 0], [0, 1.13, 0], [0, 0.08, 1.01]]}, {"site": "Ge1", "mean": 3.56, "tensor": [[3.57, 0, 0], [0, 3.57, 0], [0, 0, 3.54]]}, {"site": "Ge2", "mean": 3.54, "tensor": [[3.59, -0.02, 0], [0.02, 3.59, 0], [0, 0, 3.43]]}, {"site": "F1", "mean": -0.97, "tensor": [[-0.79, 0.02, -0.08], [0.01, -1.16, -0.28], [-0.09, -0.29, -0.95]]}, {"site": "F2", "mean": -0.96, "tensor": [[-1.09, -0.15, -0.2], [-0.15, -0.86, -0.2], [-0.2, -0.2, -0.93]]}, {"site": "F3", "mean": -0.96, "tensor": [[-0.79, 0.01, 0.1], [-0.01, -1.17, 0.26], [0.1, 0.28, -0.93]]}]}, "ground_state": {"method": "r²SCAN", "program": "dft", "energy_above_hull_meV_per_atom": 0, "magnetic_order": "none"}, "run_times": {"this_property": ["HSE06 single point (27 atoms, 16 k-points): 17 s on 16 vCPUs (AMD EPYC).", "HSE06 DFPT permittivity and Born charges with their ground state (27 atoms, 16 k-points, further k-points of its own for the field's response): 85 s on 16 vCPUs (Intel Xeon).", "Together these used 27 vCPU-minutes."]}}